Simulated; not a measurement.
{"title": "Cl* + H* → HCl(g), at neighbouring atoms of two dimers in one row (Si–Cl and Si–H) on Si(001)-2×1, with one C atom in the nearest like top site that isn't bonded to the site", "sort": "recombinative desorption", "process": "epitaxy on Si from the vapour, or its doping, pretreatment or contamination", "equation": "Cl* + H* → HCl(g)", "surface": "Si(001)-2×1, with one C atom in the nearest like top site that isn't bonded to the site: rows of dimers, eight to a cell. It is clean but for the reacting site. The site is neighbouring atoms of two dimers in one row (Si and Si), of which the first bears Cl and the second H. In the equation, * marks a group on the surface.", "series": [{"series": "recombinative desorption, as a guest atom changes (reaction: Cl* + H* → HCl(g); crystal: Si; face: (001)-2×1; cover of the other sites: none; at neighbouring atoms of two dimers in one row (Si–Cl and Si–H))", "what_changes": "a guest atom", "here": "with one C atom in the nearest like top site that isn't bonded to the site"}, {"series": "recombinative desorption, as the reaction changes (crystal: Si; face: (001)-2×1; cover of the other sites: none; site: neighbouring atoms of two dimers in one row; a guest atom: with one C atom in the nearest like top site that isn't bonded to the site)", "what_changes": "the reaction", "here": "Cl* + H* → HCl(g), at neighbouring atoms of two dimers in one row (Si–Cl and Si–H)"}, {"series": "recombinative desorption, as the site changes (reaction: Cl* + H* → HCl(g); crystal: Si; face: (001)-2×1; cover of the other sites: none; a guest atom: with one C atom in the nearest like top site that isn't bonded to the site)", "what_changes": "the site", "here": "at neighbouring atoms of two dimers in one row (Si–Cl and Si–H)"}, {"series": "recombinative desorption, as the cover of the other sites changes (reaction: Cl* + H* → HCl(g); crystal: Si; face: (001)-2×1; a guest atom: with one C atom in the nearest like top site that isn't bonded to the site; at neighbouring atoms of two dimers in one row (Si–Cl and Si–H))", "what_changes": "the cover of the other sites", "here": "none"}], "method": {"slab": "The slab has 7 atomic layers, and was built at the bulk's r²SCAN+rVV10 lattice constants. Its lowest two layers are held, as is the underside's ending of H. The top's reconstruction and cover were chosen, and weren't tested against others. For this record DFT relaxed all but the 64 held atoms of the slab's 146 (Si₁₁₁CH₃₃Cl), in a periodic cell of 15.37 by 15.37 Å at 90° (2.36 nm²) that is 22.5 Å high.", "dft": "Plane-wave PAW DFT in our DFT code, with a cutoff of 510 eV (around which the plane waves fade out), the single k-point (0.25, 0.25), Gaussian smearing of 0.02 eV and a dipole correction. Each gas is one molecule in a box, at the same cutoff. Structures were converged on r²SCAN+rVV10's own forces, to 0.03 eV/Å unless a doubt says otherwise, by our optimiser, in which a learned potential only chooses the next point. Each energy is then a single point with a search for lower electronic states, magnetic ones included. The values in HSE06-D3(BJ), rev-vdW-DF2 and RPBE are such single points on r²SCAN+rVV10's structures, and not those methods' own minima or saddles. RPBE has no dispersion term, so can put a state that dispersion binds, as it does a large adsorbed molecule, far too high.", "search": "Paths were searched with the potential PET-MAD (PET-MAD-S 1.6, learned from r²SCAN without spin), with D3(BJ) added. From 1 choice of reacting atoms it relaxed 240 poses with the bonds half made, tried to climb from 1 of them to saddles, and drove the bonds from 30 other starts, and found 30 paths, repeats included. One of the lowest paths was then tried in DFT. A path, or another reaction altogether, may exist.", "zero_point_terms": "They are harmonic, from the vibrations of 9 atoms at and around the reacting bonds, with all the others held. Each is for r²SCAN+rVV10's own states, and needn't suit a method whose value is between others."}, "known_errors": ["This sort of step missed our check against measurements. Against 6 measured barriers to the desorption of H₂ from Si, Ge and diamond, and of HCl and HBr from Ge, with zero-point terms added and the lowest of our mechanisms for each, r²SCAN+rVV10 was off by 0.33 eV on average (15% of their mean size), and too high in 4. On the same structures the error was 0.34 eV (15%) in HSE06-D3(BJ), 0.43 eV (19%) in rev-vdW-DF2, 0.49 eV (21%) in RPBE. Of 8 differences over 0.3 eV between those cases, r²SCAN+rVV10 had the right sign in 8, and was off by 0.63 eV (39%) on average. Most of the references rest on desorption peaks with an assumed prefactor, and are uncertain by about 15%. The largest misses, on diamond, are each for one mechanism. ", "In 94 random steps of this kind, a second search with two to four times the tries found a path more than 0.1 eV lower, or one with no barrier, in 6, where barriers averaged 1.0 eV. Six slower ones hadn't ended, and neither search can find a mechanism that wasn't among its routes.", "On our structures, mostly of non-metals, VASP's single points repeated 133 of r²SCAN+rVV10's barriers to 0.008 eV on average (1% of their mean size), and 159 reaction energies to 0.012 eV (1%). A finer k-mesh moved such values by under 0.01 eV on average (under 1%), and by 0.17 eV at most.", "Energies are electronic ones, extrapolated to no smearing, with no zero-point, thermal or entropy terms and no spin–orbit coupling. They hold for this slab and coverage, and the slab's size wasn't varied for this case."], "doubts": ["Some of these results are doubtful; see the notes after them."], "reacting_bonds": {"where_the_product's_search_began": "the two groups join and leave", "bonds_to_form": ["Cl146–H145"], "bonds_to_break": ["Si15–H145"], "bonds_free_to_break_or_stay": ["Si11–Cl146"]}, "outcome": "No path for this step was found, so the barrier is unknown. One search ended thus: “The path has a hump, beyond which no minimum was found.” The product is the lowest that a separate search with the potential found, relaxed by DFT.", "values": [{"quantity": "barrier", "definition": "No path was found.", "eV": null}, {"quantity": "reaction energy", "definition": "The energy of the products apart less that of the surface before the step. It's negative where the step releases energy. The surface after is the lowest of 4 relaxed forms.", "eV": {"r²SCAN+rVV10": 2.83, "HSE06-D3(BJ)": 2.7, "rev-vdW-DF2": 2.38, "RPBE": 2.08}, "agreement": "The slab's 3 methods with dispersion agree on the sign, and span 0.45 eV, or 16% of r²SCAN+rVV10's value. RPBE, without dispersion, has the same sign as r²SCAN+rVV10.", "zero_point_term_to_add_eV": {"r²SCAN+rVV10": -0.08}}], "notes": ["HSE06-D3(BJ)'s values are less sure, since the program warned of the surface before the step and the surface after the step (dispersion reference change)."], "states": {"about": "All of these are r²SCAN+rVV10's, unless a key names another method. An atom's number is its place in the cell, and a bonded neighbour is any atom within about 1.3 times the sum of the covalent radii, which at a saddle can be a mere contact. Energies count from the surface before the step, with any arriving gas far away. Stiff vibrations are the harmonic ones above 1300 cm⁻¹, of the atoms around the reacting bonds alone. Bader's charges are left out where their basins were doubtful, and on a slab with covalent bonds between like atoms, where their signs can mislead. Löwdin's are on another scale, and are too positive by the electrons that their orbitals miss, as their mean shows. Atoms' moments are Hirshfeld's. A slab's gap and edges are those of the whole thin slab at its k-points, surface states and underside included, so they aren't the material's own. Those points omit Γ, so they can overstate even the slab's gap, and serve only to compare states. Where a molecule has no bound empty level, its LUMO is a state of its box. The dipole is the whole cell's, and is positive where its positive end is on top.", "in_order": [{"state": "the surface before the step", "is": "a minimum", "energy_eV": 0.0, "lengths_Å": {"Cl146–H145": 3.99, "Si15–H145": 1.49, "Si11–Cl146": 2.08}, "stiff_vibrations_per_cm": [2172], "bonded_neighbours_Å": {"Si11": "Cl146 2.08, Si27 2.39, Si12 2.40, Si23 2.40", "Si15": "H145 1.49, Si31 2.39, Si27 2.39, Si16 2.39", "H145": "Si15 1.49", "Cl146": "Si11 2.08"}, "loewdin_charges_e": {"Si11": 0.36, "Si15": 0.18, "H145": -0.03, "Cl146": -0.24, "mean of all atoms": 0.04}, "moments_muB": {"cell": 0.0, "Si16": -0.56, "Si12": 0.56}, "gap_eV": {"r²SCAN+rVV10": 0.59, "HSE06-D3(BJ)": 0.95}, "band_edges_from_the_vacuum_eV": {"r²SCAN+rVV10": {"highest_filled": -5.26, "lowest_empty": -4.68}, "HSE06-D3(BJ)": {"highest_filled": -5.42, "lowest_empty": -4.47}}, "dipole_e_Å": -0.28}, {"state": "the surface after the step", "is": "a minimum", "bonded_neighbours_Å": {"Si11": "Si12 2.33, Si27 2.38, Si23 2.38", "Si15": "Si16 2.33, Si27 2.41, Si31 2.41"}, "loewdin_charges_e": {"Si11": 0.22, "Si15": -0.13, "mean of all atoms": 0.04}, "gap_eV": {"r²SCAN+rVV10": 0.55, "HSE06-D3(BJ)": 0.94}, "band_edges_from_the_vacuum_eV": {"r²SCAN+rVV10": {"highest_filled": -5.27, "lowest_empty": -4.72}, "HSE06-D3(BJ)": {"highest_filled": -5.44, "lowest_empty": -4.5}}, "dipole_e_Å": -0.26}, {"state": "the leaving gas", "is": "a molecule of HCl", "lengths_Å": {"Cl146–H145": 1.28}, "stiff_vibrations_per_cm": [2975], "bonded_neighbours_Å": {"H145": "Cl146 1.28", "Cl146": "H145 1.28"}, "loewdin_charges_e": {"H145": 0.28, "Cl146": -0.19, "mean of all atoms": 0.05}, "homo_lumo_gap_eV": {"r²SCAN+rVV10": 7.77, "HSE06-D3(BJ)": 8.29}}]}, "structures": {"about": "Positions in Å of the reacting groups and the atoms that hold them, with the vacuum along +z. The slab is periodic in its plane, so two bonded atoms may be printed a cell apart. The minima and saddles are r²SCAN+rVV10's.", "the surface before the step": "Si11 8.37 7.56 14.97; Si12 10.77 7.70 14.95; Si15 8.42 11.52 14.99; Si16 10.81 11.56 14.92; Si23 7.88 5.54 13.77; Si27 7.78 9.56 13.79; Si31 7.79 13.48 13.77; H145 7.89 11.55 16.39; Cl146 7.62 7.60 16.90", "the surface after the step": "Si11 8.68 7.58 14.58; Si12 10.91 7.68 15.28; Si15 8.32 11.53 15.23; Si16 10.54 11.53 14.53; Si23 7.87 5.49 13.77; Si27 7.80 9.65 13.81; Si31 7.80 13.41 13.81"}, "notes_on_the_results": {"doubts": ["A further relaxation, which began with an unpaired electron on each lone dangling bond, lowered the surface before the step by 0.16 eV in r²SCAN+rVV10, and the values use that form. The way to it wasn't calculated, and any other state with two such bonds may be too high by about as much."]}, "run_times": ["relaxations with the learned potential PET-MAD and D3(BJ) (146 atoms): 55 s on 8 vCPUs (AMD EPYC).", "r²SCAN+rVV10 relaxation in our DFT code, with the learned potential PET-MAD choosing the steps, 10 runs (144 to 148 atoms): 36 to 545 s each on 16 vCPUs (AMD EPYC, Intel Xeon).", "r²SCAN+rVV10 single point in our DFT code, with a search for lower electronic states, 10 runs (144 to 146 atoms): 128 to 331 s each on 16 vCPUs (AMD EPYC).", "search for the step's paths with the learned potential PET-MAD and D3(BJ), 2 runs (146 atoms): 751 to 1,595 s each on 16 vCPUs (Intel Xeon).", "r²SCAN+rVV10 search for saddles and their ends in our DFT code, with the learned potential PET-MAD choosing the steps, 2 runs (146 atoms): 2,409 to 3,190 s each on 16 vCPUs (AMD EPYC).", "search for the lowest product with the learned potential PET-MAD and D3(BJ) (146 atoms): 204 s on 16 vCPUs (Intel Xeon).", "r²SCAN+rVV10 relaxation of a molecule in our DFT code, with the learned potential PET-MAD choosing the steps (2 atoms): 14 s on 8 vCPUs (AMD EPYC).", "r²SCAN+rVV10 single point of a molecule in our DFT code, with a search for lower electronic states (2 atoms): 13 s on 8 vCPUs (AMD EPYC).", "rev-vdW-DF2 single point of a molecule in our DFT code, with a search for lower electronic states (2 atoms): 13 s on 8 vCPUs (AMD EPYC).", "RPBE single point of a molecule in our DFT code, with a search for lower electronic states (2 atoms): 5 s on 8 vCPUs (AMD EPYC).", "HSE06-D3(BJ) single point of a molecule in our DFT code, with a search for lower electronic states (2 atoms): 13 s on 8 vCPUs (AMD EPYC).", "rev-vdW-DF2 single point in our DFT code, with a search for lower electronic states, 2 runs (144 to 146 atoms): 53 to 108 s each on 16 vCPUs (AMD EPYC).", "RPBE single point in our DFT code, with a search for lower electronic states, 2 runs (144 to 146 atoms): 41 to 136 s each on 16 vCPUs (AMD EPYC).", "HSE06-D3(BJ) single point in our DFT code, with a search for lower electronic states (146 atoms): 483 s on 16 vCPUs (AMD EPYC).", "HSE06-D3(BJ) single point in our DFT code, with a search for lower electronic states (144 atoms): 25 s on one H200.", "r²SCAN+rVV10 force constants by finite differences in our DFT code, 2 runs (144 to 146 atoms): 376 to 1,872 s each on 16 vCPUs (AMD EPYC).", "r²SCAN+rVV10 force constants by finite differences in our DFT code (2 atoms): 19 s on 8 vCPUs (AMD EPYC)."]}